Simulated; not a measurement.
{"formula": "SrCuScSe3", "space_group": "P2_1/m", "property": "point defect", "of": {"defect": "N on Se's site", "site": ["Se", "2e", 0.5533, 0.25, 0.8432]}, "method": {"name": "DD-RSH-CAM supercell at one k-point, with the atoms held where r²SCAN left them after a search in PBEsol, and corrected for its size", "program": "VASP 6.6.1, with our DFT code for the band gap and the permittivities, and pydefect 0.10.1 for the correction", "known_error": "Four deep acceptors' levels were 0.4 to 1.2 eV deeper than measured."}, "notes": ["Charges from +1 to −1 were calculated, in a supercell of 48 atoms whose images lie 10.4 Å apart. There, at one mean-value k-point, away from Γ, VASP relaxed twelve defect structures with PBEsol, and then, with r²SCAN, the best at each charge that the defect held. A relaxation stops, often at its first step in the second functional, once it is predicted to gain under 4 meV more in the first or 8 meV in the second, and that gain is counted. One that runs out of steps may have up to 50 meV left. The size correction (after Kumagai and Oba) uses a static permittivity of 12.4 to 18.1 by axis. Of three sites it is on the one that is lowest at a charge of −1, by 0.37 and 1.11 eV in PBEsol. Its other charges were started only there, and on another site its levels may differ.", "The remaining notes are on the crystal's structure and ground state.", "r²SCAN puts Cu's and Ag's filled d levels too high, so such a compound's gap is typically 0.6 to 1.1 eV too narrow, and can close."], "caution": "Some of these results are doubtful; see the notes after them.", "structure": {"cell": {"a": 8.25, "b": 3.975, "c": 8.936, "beta": 105.5}, "sites": [["Sr", "2e", 0.1986, 0.25, 0.2465], ["Cu", "2e", 0.0796, 0.25, 0.5853], ["Sc", "2e", 0.676, 0.25, 0.1618], ["Se", "2e", 0.1067, 0.25, 0.8649], ["Se", "2e", 0.5533, 0.25, 0.8432], ["Se", "2e", 0.7656, 0.25, 0.4726]], "relaxed_in": "r²SCAN", "starting_structure": "a calculated one from the Open Quantum Materials Database"}, "values": {"stable_charges": null, "transition_levels": null}, "ground_state": {"method": "r²SCAN", "program": "our DFT code", "energy_above_hull_meV_per_atom": 6, "magnetic_order": "none"}, "notes_on_the_results": {"notes": ["VASP then ran DD-RSH-CAM on two of the defect's structures and on the perfect cell, with the atoms held. Those are the states that were stable in r²SCAN or might become so, and the hybrid hasn't tested any other charge. The valence-band top is the perfect cell's highest level, moved by r²SCAN's step from its k-point to the true top, and the gap of 1.8 eV is DD-RSH-CAM's by our DFT code. DD-RSH-CAM's share of exact exchange falls from 100% at short range to 14% at long range, which is the inverse of the crystal's electronic permittivity, and is half way between at 0.4 Å. In our tests DD-RSH-CAM gives Cu₂O its measured gap, but makes those of CuCl, CuBr and CuI 0.5 to 0.8 eV too wide.", "Its levels in DD-RSH-CAM aren't settled, since at a charge of 0 a carrier has a wide orbital, which in so small a cell gains up to 0.2 eV too much by exchange with itself.", "Counting from the valence-band top, the study from r²SCAN's energies, in HSE06's gap of 1.3 eV, has (0/−1) not settled.", "These further numbers aren't settled. By DD-RSH-CAM's own states, at 0 and −1, (0/−1) lies 0.18 eV above the valence-band top. The energy of a hole in a wide orbital depends on the cell. At its one k-point, the perfect crystal's highest filled level lies 0.32 eV below the valence-band top, and the hole gains up to 0.24 eV by exchange with itself.", "The remaining notes are on the crystal's structure and ground state.", "The crystal lies 6 meV per atom above another structure of this formula, one from OQMD in space group Cmcm."]}, "run_times": {"this_property": ["Our DFT code, r²SCAN DFPT permittivity and Born charges with their ground state (12 atoms, 144 k-points, further k-points of its own for the field's response): 3.0 min on 16 vCPUs (Intel Xeon).", "Our DFT code, RPA@r²SCAN dielectric matrix at one q-point with its ground state (12 atoms, 2 k-points, 1,178 empty bands, 150 eV screening cutoff): 46 s on 16 vCPUs (Intel Xeon).", "Our DFT code, DD-RSH-CAM single point (12 atoms, 48 k-points): 3.4 min on 16 vCPUs (Intel Xeon).", "Our DFT code, DD-RSH-CAM's screened stand-in single point with band energies (12 atoms, 48 k-points, bands at 1 k-point): 2.3 min on 16 vCPUs (Intel Xeon).", "Our DFT code, r²SCAN single point (12 atoms, 36 k-points): 12 s on 4 vCPUs (AMD EPYC).", "Our DFT code, HSE06 single point with band energies (12 atoms, 48 k-points, bands at 1 k-point): 1.7 min on 16 vCPUs (AMD EPYC).", "Our DFT code, r²SCAN single point with band energies (12 atoms, 72 k-points, bands at 4 k-points): 20 s on 4 vCPUs (AMD EPYC).", "Our DFT code, r²SCAN DFPT Γ-point phonons, permittivity and Born charges with their ground state (12 atoms, 144 k-points, further k-points of its own for the field's response): 2.5 min on 16 vCPUs (AMD EPYC).", "pydefect, finite-size charge corrections, 16 runs: 2 to 3 s each on 4 vCPUs (AMD EPYC), summing to 43 s.", "Its runs, timed or not, include those on the perfect crystal, and the semilocal search for the defect's structures."]}}